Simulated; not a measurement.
{"formula": "SrCa2Au6", "space_group": "Immm", "property": "Mössbauer parameters", "of": {"nucleus": "197Au"}, "method": {"name": "r²SCAN", "program": "dft", "known_error": "Those of linear gold(I) were 11 to 38% too small, and those of square-planar gold(III) up to 1.9 mm/s off, most of all where the measured one is near zero."}, "notes": ["Spin–orbit coupling is left out, which can move the gradients at and beside Au. In our tests it moved some heavy elements' by next to nothing, and Bi's in Bi₂Se₃ by over half.", "The line was fitted to shifts from −1.47 to +2.45 mm/s, so one outside that range may be further off."], "values": {"sites": {"Au1": {"isomer_shift_mm_per_s": null, "quadrupole_splitting_mm_per_s": 3.14, "Vzz_1e21_V_per_m2": 28.0, "asymmetry": 0.6, "Vzz_axis": "along a"}, "Au2": {"isomer_shift_mm_per_s": null, "quadrupole_splitting_mm_per_s": -1.24, "Vzz_1e21_V_per_m2": -11.6, "asymmetry": 0.3, "Vzz_axis": "along c"}}}, "structure": {"cell": {"a": 3.809, "b": 7.771, "c": 14.403}, "sites": [["Sr", "2a", 0, 0, 0], ["Ca", "4j", 0.5, 0, 0.3599], ["Au", "4h", 0, 0.1784, 0.5], ["Au", "8l", 0, 0.3102, 0.3215]], "relaxed_in": "r²SCAN", "starting_structure": "a calculated one from the Alexandria database"}, "ground_state": {"method": "r²SCAN", "program": "dft", "energy_above_hull_meV_per_atom": 68, "magnetic_order": "none"}, "notes_on_the_results": {"notes": ["The parameters are for atoms at rest. Velocities are for the γ ray of 77.3 keV. The splitting has the sign of eQVzz, for the ground level's tabulated quadrupole moment Q of +547 mb (Stone, IAEA, INDC(NDS)-0833, 2021). A site's number counts its element's sites in the structure's order.", "At Au1 the isomer shift comes out as +5.79 mm/s.", "At Au2 the isomer shift comes out as +4.47 mm/s.", "By Löwdin's projections in the DFT code, Au1's d orbitals hold 9.72 electrons, and dxy + dx²−y² − (dxz + dyz)/2 − dz² is −0.01, with z along the axis of Vzz; Au2's d orbitals hold 9.76 electrons, and dxy + dx²−y² − (dxz + dyz)/2 − dz² is +0.02, with z along the axis of Vzz. These counts move charge from anions to cations, so they compare only between sites with like neighbours, and to about 0.03 electron. A positive imbalance makes Vzz more positive, but uneven p orbitals, which aren't counted, often outweigh it.", "The isomer shift is against a source in Pt, from the density at the nucleus by a straight line that is fitted to the measured shifts of 12 sites. It misses those by nearly a fifth of their range, so the shift isn't given as a value."]}, "run_times": {"this_property": ["r²SCAN single point with electric field gradients (9 atoms, 2,160 k-points): 38 s on 16 vCPUs (Intel Xeon).", "r²SCAN single point with electric field gradients on a coarser k-mesh as a check (9 atoms, 1,080 k-points): 99 s on 4 vCPUs (Intel Xeon).", "r²SCAN single point (9 atoms, 540 k-points): 44 s on 4 vCPUs (AMD EPYC).", "Together these used 20 vCPU-minutes."]}}